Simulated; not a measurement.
{"guest": "Ga", "face": "Ir(100)", "about": "Ga in place of Ir, from the face inwards. That bears on whether it gathers at the face of a growing film of Ir, or is buried in it. The real clean face rebuilds into a denser layer, for which this cell has no room.", "method": "Plane-wave PAW DFT in VASP 6.6.1, with its usual datasets at 450 eV. rev-vdW-DF2 made the structures, from the proposals of the learned potential PET-MAD. RPBE, BEEF-vdW and r²SCAN+rVV10 are single points on those, with all lengths scaled to each one's own lattice. The face is an ideal one, in a small cell with no other defect, and energies are electronic unless they say otherwise. The slab is Ir48, 9.6 Å thick with its lowest 16 atoms held, in a cell of 0.60 nm² by 23.2 Å. Its k-mesh is 3×3 for structures and 5×5 for energies, which are extrapolated from a Gaussian smearing of 0.2 eV, and have a dipole correction. The slab's runs have no spin, and each state was tested for a magnet from one start in rev-vdW-DF2. Against rev-vdW-DF2's, lengths are +0.7% in RPBE, +0.6% in BEEF-vdW, -0.4% in r²SCAN+rVV10. The guest is counted from GaH3 less 3/2 H2, in the gas, and the atom that it replaces from solid Ir.", "search": "One Ir atom was replaced in each of 3 of its planes. At each site, PET-MAD relaxed 32 starts up to 1.5 Å off the site, and DFT the lowest one or two that stayed within 2.4 Å of it and left the other atoms on theirs. Any structure in which whole planes of the film had slid was set aside, even if lower, since these values are for the unfaulted film. The guest may be lower between the atoms, on top of the face, or where a neighbour has filled the site, none of which is sought here, and nor is any barrier.", "known_errors": ["Our check against measurements, mostly quoted ones, had only lone atoms in pure metals, with no halogen and only two on a lattice site. It added the interstitials' zero-point energies. For the deepest H's energy against the enthalpy of solution in the bulk, in 14 cases (H), rev-vdW-DF2 was off by a mean 0.11 eV (24% of their mean size), and by 21% in the changes between them, which met our mark. The first figure is 42% in RPBE, 52% in BEEF-vdW and 23% in r²SCAN+rVV10. For the face's state against the deepest, beside the enthalpy of segregation, in 15 cases (C, S, Si and H), rev-vdW-DF2 was off by a mean 0.29 eV (23% of their mean size), and by 56% in the changes between them, which missed our mark. The first figure is 25% in RPBE, 25% in BEEF-vdW and 30% in r²SCAN+rVV10. Those on a lattice site were off by 0.70 eV (50%) and 0.75 eV (79%), against measurements that we had marked beforehand as weak.", "In random samples, the differences between a case's states and tops moved by a mean 0.01 eV (1% of their mean size) and at most 0.10 eV, in 174 cases, with two more k-points each way in rev-vdW-DF2. Lone atoms' formation energies then moved by a mean 0.01 eV (1% of their mean size) and at most 0.14 eV, in 171 cases. The Bader charges' grid wasn't tested.", "Our DFT code, a second code with its own datasets, differed on the energies between states and tops by a mean 0.02 eV (1% of their mean size) and at most 0.14 eV, in 122 cases, and in r²SCAN+rVV10 by a mean 0.02 eV (1% of their mean size) and at most 0.15 eV, in 122 cases. It didn't repeat the formation energies.", "On lattice sites, a larger slab moved those differences in rev-vdW-DF2 by a mean 0.11 eV (13% of their mean size) and at most 0.53 eV, in 18 cases, and the formation energies by a mean 0.09 eV (5% of their mean size) and at most 0.59 eV, in 20 cases.", "Between the atoms, a larger slab moved those differences in rev-vdW-DF2 by a mean 0.08 eV (4% of their mean size) and at most 0.37 eV, in 9 cases, and the formation energies by a mean 0.05 eV (4% of their mean size) and at most 0.20 eV, in 9 cases.", "With three times the starts, on the same potential, 1 of 119 states and 1 of 15 tops were new or over 0.05 eV lower."], "sites": [{"site_under_the_outermost_atoms_Å": 0.0, "the_guest_lies": "in the site", "formation_energy_eV": {"rev-vdW-DF2": -2.9, "RPBE": -2.46, "BEEF-vdW": -2.73, "r²SCAN+rVV10": -3.02, "range": "0.56 eV, 20% of their mean size", "signs": "agree"}, "energy_over_that_at_3.8_Å_eV": {"rev-vdW-DF2": -1.22, "RPBE": -1.07, "BEEF-vdW": -1.12, "r²SCAN+rVV10": -1.09, "range": "0.15 eV, 13% of their mean size", "signs": "agree"}, "in_rev-vdW-DF2": {"move_off_the_site_Å": 0.26, "height_over_the_clean_face's_outermost_atoms_Å": 0.26, "nearest_neighbours_Å": {"Ir": [2.76, 2.76, 2.76, 2.76, 2.83, 2.83, 2.83, 2.83]}, "bader_charge_e": 0.54, "largest_move_of_a_film_atom_Å": 0.03, "it_and_its_neighbours_Å": "Ga 0.00 0.00 0.26; Ir -1.95 1.95 0.01; Ir -1.95 -1.95 0.01; Ir 1.95 -1.95 0.01; Ir 1.95 1.95 0.01; Ir 0.00 -1.92 -1.82; Ir 0.00 1.92 -1.82; Ir 1.92 0.00 -1.82; Ir -1.92 0.00 -1.82"}}, {"site_under_the_outermost_atoms_Å": 1.8, "the_guest_lies": "in the site", "formation_energy_eV": {"rev-vdW-DF2": -1.75, "RPBE": -1.46, "BEEF-vdW": -1.71, "r²SCAN+rVV10": -2.03, "range": "0.57 eV, 33% of their mean size", "signs": "agree"}, "energy_over_that_at_3.8_Å_eV": {"rev-vdW-DF2": -0.07, "RPBE": -0.06, "BEEF-vdW": -0.1, "r²SCAN+rVV10": -0.09, "range": "0.04 eV, of values near zero", "signs": "agree"}, "in_rev-vdW-DF2": {"move_off_the_site_Å": 0.05, "height_over_the_clean_face's_outermost_atoms_Å": -1.88, "nearest_neighbours_Å": {"Ir": [2.66, 2.66, 2.66, 2.66, 2.71, 2.71, 2.71, 2.71, 2.75, 2.75, 2.75, 2.75]}, "bader_charge_e": 0.88, "largest_move_of_a_film_atom_Å": 0.04, "it_and_its_neighbours_Å": "Ga 0.00 0.00 -1.88; Ir 0.00 1.89 -0.01; Ir 0.00 -1.89 -0.01; Ir -1.89 0.00 -0.01; Ir 1.89 0.00 -0.01; Ir 0.00 -1.94 -3.77; Ir 1.94 0.00 -3.77; Ir -1.94 0.00 -3.77; Ir 0.00 1.94 -3.77; Ir 1.95 -1.95 -1.83; Ir 1.95 1.95 -1.83; Ir -1.95 -1.95 -1.83; Ir -1.95 1.95 -1.83"}}, {"site_under_the_outermost_atoms_Å": 3.8, "the_guest_lies": "in the site", "formation_energy_eV": {"rev-vdW-DF2": -1.67, "RPBE": -1.39, "BEEF-vdW": -1.61, "r²SCAN+rVV10": -1.93, "range": "0.54 eV, 33% of their mean size", "signs": "agree"}, "in_rev-vdW-DF2": {"move_off_the_site_Å": 0.01, "height_over_the_clean_face's_outermost_atoms_Å": -3.78, "nearest_neighbours_Å": {"Ir": [2.73, 2.73, 2.73, 2.73, 2.75, 2.75, 2.75, 2.75, 2.75, 2.75, 2.75, 2.75]}, "bader_charge_e": 0.79, "largest_move_of_a_film_atom_Å": 0.02, "it_and_its_neighbours_Å": "Ga 0.00 0.00 -3.78; Ir 0.00 -1.94 -5.70; Ir -1.94 0.00 -5.70; Ir 1.94 0.00 -5.70; Ir 0.00 1.94 -5.70; Ir 1.92 0.00 -1.82; Ir 0.00 1.92 -1.82; Ir 0.00 -1.92 -1.82; Ir -1.92 0.00 -1.82; Ir 1.95 -1.95 -3.77; Ir 1.95 1.95 -3.77; Ir -1.95 1.95 -3.77; Ir -1.95 -1.95 -3.77"}}], "run_times": ["rev-vdW-DF2 single points on a crystal at several volumes in VASP (1 atoms): 359 s on 16 vCPUs (AMD EPYC).", "RPBE single points on a crystal at several volumes in VASP (1 atoms): 35 s on 16 vCPUs (AMD EPYC).", "BEEF-vdW single points on a crystal at several volumes in VASP (1 atoms): 226 s on 16 vCPUs (Intel Xeon).", "r²SCAN+rVV10 single points on a crystal at several volumes in VASP (1 atoms): 80 s on 16 vCPUs (AMD EPYC).", "a search with the learned potential PET-MAD, 4 runs (48 atoms): 37 to 70 s each on 16 vCPUs (AMD EPYC).", "rev-vdW-DF2 relaxation of a slab in VASP, with the learned potential PET-MAD choosing the steps, 5 runs (48 atoms): 341 to 837 s each on 16 vCPUs (AMD EPYC, Intel Xeon).", "rev-vdW-DF2 single point on a slab in VASP, with Bader's charges by critic2, 4 runs (48 atoms): 439 to 673 s each on 16 vCPUs (AMD EPYC, Intel Xeon).", "RPBE, BEEF-vdW and r²SCAN+rVV10 single points on a slab in VASP, 4 runs (48 atoms): 2,115 to 4,557 s each on 16 vCPUs (AMD EPYC, Intel Xeon).", "rev-vdW-DF2 test for spin in VASP, 4 runs (48 atoms): 603 to 1,037 s each on 16 vCPUs (AMD EPYC, Intel Xeon).", "rev-vdW-DF2 relaxation of a molecule, and its single points in four functionals, in VASP, 2 runs (2 to 4 atoms): 132 to 321 s each on 16 vCPUs (AMD EPYC)."]}